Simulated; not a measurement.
{"formula": "Ac3ZnFe2O9", "space_group": "P-3m1", "property": "orbital make-up of the electronic states", "method": {"name": "r²SCAN+U (U = 2.5 eV on Fe), with Löwdin's projections of the states", "program": "our DFT code", "known_error": "In our tests on eleven compounds of Cr to Ni, VASP's U, which acts on other orbitals than our DFT code's, gave the d states 1 to 9 points more of the valence edge, in one made the lowest empty state another band's, and moved the d states' centre up by up to 0.4 eV and the anion's p down by up to 0.6 in the five where those were compared, while another choice of orbitals often changes a share by 10 to 60% of itself."}, "notes": ["Our DFT code projects the states on free atoms' orbitals, made orthogonal by Löwdin's method, and our own script averages over energy, so counts and shares are approximate.", "A shell's centre is the mean energy of the middle 80% of its filled states, over all its element's atoms, and its marks are the means around their 10% and 90% points. Its count includes its share of the bonds, so a formally empty shell has one too.", "What a shell has below the lowest energy that is counted, as in the 2s bands of N, O and F, is left out, so its count can be short.", "In our tests against measurement (in arXiv:1505.05245 and arXiv:2007.11150), r²SCAN put the d states of Zn and Cd 1.6 to 3.2 eV too high.", "Energies are from the Fermi level, and states are counted down to −12 eV, or −17 for Zn 3d. A shell may have gaps between its marks, so its centre is a mean and needn't be a level. Weight in a distant band can pull a mark far out, and the centre too.", "The U lowers the filled states of the shell that it acts on and raises the empty ones, so these figures depend on its size.", "Densities of states are of both spins, and are converged to about 5%, except beside narrow peaks and in dips. Those at the Fermi level are averaged over about 0.1 eV, so beside a steep edge they take in its tail.", "The rest of the states lies in shells that aren't named, such as most elements' outer s, or in no orbital, as between the atoms. Most metals' empty p shells aren't projected on, so their neighbours' counts and shares take in part of that weight.", "The d shell of Ac is wide enough to take in part of the neighbours' states, so its weight in the filled states and at the Fermi level can be too high.", "The f shell of Ac is empty in the free atom, so its count is mixed in from other states, and its weight in the filled states and at the Fermi level depends much on the projection.", "The values leave out spin–orbit coupling.", "The remaining notes are on the crystal's structure and ground state.", "r²SCAN+U can choose the wrong magnetic order, or give one to a crystal that really has none."], "caution": "The crystal's structure or ground state is in some doubt; see the notes after the results.", "values": {"filled_shells": {"Zn 3d": {"electrons_per_atom": 9.9, "centre_eV": -5.56, "lower_mark_eV": -6.6, "upper_mark_eV": -2.8}, "Fe 3d": {"electrons_per_atom": 5.6, "centre_eV": -6.44, "lower_mark_eV": -7.8, "upper_mark_eV": -2.7}, "Ac 6d": {"electrons_per_atom": 1.0, "centre_eV": -3.76, "lower_mark_eV": -6.2, "upper_mark_eV": -2.4}, "Ac 5f": {"electrons_per_atom": 0.4, "centre_eV": -3.47, "lower_mark_eV": -6.5, "upper_mark_eV": -1.9}, "O 2p": {"electrons_per_atom": 4.9, "centre_eV": -3.3, "lower_mark_eV": -6.2, "upper_mark_eV": -1.6}}, "states_at_the_fermi_level_per_eV_per_atom": 0.11, "mean_states_per_eV_per_atom_in_ranges_from_the_fermi_level": {"−1.5 to 0 eV": 0.15, "−0.3 to 0 eV": 0.096, "0 to 0.3 eV": 0.11, "0 to 1.5 eV": 0.075}, "shares_at_the_fermi_level_percent": {"O 2p": 71, "Fe 3d": 20, "Zn 3d": 4, "Ac 5f": 1, "the rest": 3}, "states_at_the_fermi_level_per_eV_per_atom_of_its_element": {"Zn 3d": 0.063, "Fe 3d": 0.16, "Ac 6d": 0.002, "Ac 5f": 0.003, "O 2p": 0.13}}, "structure": {"cell": {"a": 5.613, "c": 6.88}, "sites": [["Zn", "1a", 0, 0, 0], ["Fe", "2d", "1/3", "2/3", 0.3315], ["Ac", "1b", 0, 0, 0.5], ["Ac", "2d", "1/3", "2/3", 0.8377], ["O", "3f", 0.5, 0, 0.5], ["O", "6i", 0.1698, 0.8302, 0.1714]], "relaxed_in": "r²SCAN+U (U = 2.5 eV on Fe)", "starting_structure": "a calculated one from the Alexandria database"}, "ground_state": {"method": "r²SCAN+U", "program": "our DFT code", "energy_above_hull_meV_per_atom": 12, "magnetic_order": "ferromagnetic"}, "notes_on_the_results": {"notes": ["Within 1.5 eV of the Fermi level the density of states, per eV and atom and averaged over about 0.1 eV, is highest (0.59) at the lower end of that range. Unaveraged, it is under 0.002, as in a gap or a very light band, from about +0.68 to +1.33 eV.", "The remaining notes are on the crystal's structure and ground state.", "The Fe ions lie on a symmetry axis and, by a rough count from the net moment, may have their d level partly filled, and no run started from a Jahn–Teller distortion that alternates from ion to ion. So r²SCAN+U could have missed a gap that needs such a distortion, or an order of the orbitals or charges.", "The electrons with a U may settle in several states, and this is the lowest that a search found in this cell.", "The ground state's Fermi level lies about 0.7 eV below a gap of about 0.7 eV, with 1 hole between them for every 15 atoms.", "The crystal comes out as a metal with its U, which suits insulators: a U favours moments, and an order of charges or orbitals that would open a gap can be missed."]}, "run_times": {"this_property": ["Our DFT code, r²SCAN+U single point with density of states (15 atoms, 245 k-points, 1,960-point k-mesh for the density of states, spin-polarised): 45 s on 16 vCPUs (AMD EPYC)."]}}